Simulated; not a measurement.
{"fragment": "Ir(cyclo[CCHCHCHCH])", "formula": "IrC5H4", "face": "IrSi(011)", "about": "Part of a network of reactions for the thermal atomic layer deposition of IrSi on itself. The slab was cut from the crystal at rev-vdW-DF2's lattice (a = 5.556, b = 3.295, c = 6.265 Å), and is 7.4 Å thick, with its lowest 50% of atoms held and Si outermost. In rev-vdW-DF2 it had the lowest surface energy, by only 1 to 3%, of 38 endings of 9 low-index faces that aren't polar, each in its smallest cell, at chemical potentials midway between those of the film's equilibria with its two neighbouring solids. In rev-vdW-DF2's tests of this slab with Cl, CO and an adatom, a finer k-mesh than the energies' moved an energy of adsorption by up to 0.03 eV (1.6%), and more held layers by 0.07 eV (4.1%), where the percentages are of those energies' mean size.", "method": "Plane-wave PAW DFT. rev-vdW-DF2 made the structures and vibrations, from starts that learned potentials proposed, and r²SCAN+rVV10, optB88-vdW and RPBE are single points on those structures. optB88-vdW is close kin to rev-vdW-DF2, so their agreement shows little, and RPBE has no dispersion, so it binds large fragments too weakly. A star marks what is adsorbed. Each fragment is alone in its cell on a clean face, where a film that grows is crowded and rough. Energies are electronic, with no zero-point energy unless they say so. The slab is Ir48Si48, with its lowest 48 atoms held, in a cell of 1.57 nm² by 25 Å, with a dipole correction. Its k-mesh is 2×2 shifted for structures and 2×2 shifted for energies, which are extrapolated from a Gaussian smearing of 0.2 eV. Each energy had a search for lower electronic states. rev-vdW-DF2's also tested for a magnet, and the other methods have spin only where it found one. Free molecules and solids were relaxed in rev-vdW-DF2 too, in cells and meshes of their own, and each method has one cutoff for them and the slab. Atoms count as bonded within 1.22 times the sum of their covalent radii plus 0.1 Å, and hollows of different stacking aren't told apart. Wavenumbers are with the slab held still, so by the reduced mass the stretch of a bond to one of its atoms is too low, by up to about half where that atom is much the lighter.", "search": "The learned potential PET-MAD relaxed 112 starts, which were made by docking it at random sites. It then tried 96 changes to the lowest. Another learned potential relaxed 144 more starts. DFT relaxed 5 of the proposed structures.", "known_errors": ["Against 9 binding energies of H, O and small molecules on Ru, Rh and Ir, derived from measurements, the mean absolute error was 0.33 eV (29% of the mean size) in rev-vdW-DF2, 0.49 (43%) in r²SCAN+rVV10, 0.33 (29%) in optB88-vdW and 0.29 (25%) in RPBE. In rev-vdW-DF2, all of them were too strong. RPBE's error is mostly that of NH₃ and two alkanes, which it binds too weakly or not at all. In rev-vdW-DF2, 7 differences between them of over 0.2 eV (0.61 on average) were 25% off, and 100% had the right sign. So rev-vdW-DF2 missed our pass mark (0.2 eV and 25%, with differences under 50% off and 85% right in sign). Trends between faces are barely tested. No measured case had a halogen, a precursor or a large ligand, or was on Mo or a compound.", "In all 26 whole reactions that were checked against tabulated enthalpies (of metal halides, carbonyls and RuO₄), all four methods put the way from the gaseous precursor to the film too far uphill, by a mean 1.6 to 1.9 eV a molecule (47% to 57% of the mean size). Their spread doesn't show this error, and how it's shared among the steps is unknown.", "A random 75 early fragments were searched again, about three times as hard and from another seed. In rev-vdW-DF2 that found a state over 0.1 eV lower (3% of a mean formation energy) in 6 of them, by at most 0.8 eV. The larger ones among them had had about 50 to 65 starts on PET-MAD, where later ones have 112."], "formation_energy_eV": {"reaction": "Ir(solid) + 5 CH4(g) → Ir(cyclo[CCHCHCHCH])* + 8 H2(g)", "rev-vdW-DF2": 5.6, "r²SCAN+rVV10": 6.14, "optB88-vdW": 5.67, "RPBE": 6.91, "range": "1.31 eV, 22% of their mean size (0.54 eV without RPBE)", "signs": "agree"}, "in_rev-vdW-DF2": {"bonded": "Ir to 4 Ir and 2 Si; C to 1 Si", "bonds_to_the_slab_Å": {"Ir1–Si(s)": [2.35, 2.6], "Ir1–Ir(s)": [2.79, 2.8, 2.94, 2.95], "C2–Si(s)": [1.96]}, "own_bonds_Å": {"Ir1–C2": 2.37, "Ir1–C3": 2.27, "C2–C3": 1.45, "Ir1–C5": 2.22, "C3–C5": 1.44, "Ir1–C7": 2.23, "C5–C7": 1.44, "Ir1–C9": 2.29, "C2–C9": 1.45, "C7–C9": 1.43}, "bader_charge_e": -0.86, "bader_charges_e": {"Ir1": -0.21, "C2": -0.61, "C3": -0.08, "C5": -0.09, "C7": -0.08, "C9": -0.08}, "work_function_eV": {"clean": 4.95, "with_it": 4.37}, "d_band_centre_of_the_bonded_atoms_when_clean_eV": -2.11, "largest_move_of_a_slab_atom_Å": 0.32, "poses_and_their_eV_above_it_on_the_structures_mesh": [["Ir to 4 Ir and 2 Si; C to 1 Si", 0.0], ["Ir to 4 Ir and 2 Si; C to 1 Si", 0.14], ["Ir to 4 Ir and 2 Si; C to 1 Ir and 1 Si; C to 1 Si", 0.19], ["Ir to 2 Ir and 2 Si; C to 1 Ir", 0.39], ["Ir to 4 Ir and 2 Si; C to 1 Ir; C to 1 Si (×2)", 0.83]], "structure_Å": "Ir1 0.00 0.00 0.96; C2 -1.82 1.21 1.88; C3 -1.82 -0.17 2.32; H4 -2.62 -0.88 2.14; C5 -0.62 -0.47 3.05; H6 -0.40 -1.42 3.53; C7 0.17 0.72 3.07; H8 1.12 0.86 3.58; C9 -0.55 1.73 2.36; H10 -0.20 2.75 2.22; Si(s) 0.07 -0.02 -1.64; Ir(s) 2.07 1.13 -0.82; Ir(s) -2.24 -0.33 -0.90; Ir(s) -0.24 -2.25 -0.66; Ir(s) -0.53 2.20 -0.69; Si(s) 1.90 -1.14 0.20; Si(s) -2.79 1.87 0.31"}, "run_times": ["a search for a fragment's poses with the learned potential PET-MAD (106 atoms): 615 s on 16 vCPUs (AMD EPYC).", "relaxations with a learned potential, and not DFT (106 atoms): 21 s on one shared H100.", "rev-vdW-DF2 relaxation of a slab, 6 runs (96 to 106 atoms): 55 to 704 s each on 16 vCPUs (AMD EPYC, Intel Xeon).", "rev-vdW-DF2 single point on a slab, with a search for lower electronic states, 3 runs (96 to 106 atoms): 29 to 335 s each on 16 vCPUs (AMD EPYC, Intel Xeon).", "r²SCAN+rVV10 single point on a slab, with a search for lower electronic states, 2 runs (96 to 106 atoms): 116 to 352 s each on 16 vCPUs (AMD EPYC, Intel Xeon).", "optB88-vdW single point on a slab, with a search for lower electronic states, 2 runs (96 to 106 atoms): 31 to 39 s each on 16 vCPUs (AMD EPYC).", "RPBE single point on a slab, with a search for lower electronic states, 2 runs (96 to 106 atoms): 21 to 31 s each on 16 vCPUs (AMD EPYC).", "rev-vdW-DF2 force constants of an adsorbate by finite differences in the DFT code, 2 runs (106 atoms): 606 to 752 s each on 16 vCPUs (AMD EPYC)."]}